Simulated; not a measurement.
{"material": "amorphous N₅₅Si₄₅ at 3.076 g/cm³", "nominal_atomic_percent": {"N": 55.0, "Si": 45.0}, "how_its_cells_were_made": "Learned potentials (NEPs) cooled 6 melts of about 100 atoms (starting temperature 4700 to 5300 K) at 8.7 to 37 K/ps, at the stated density. Of several coolings of each, the amorphous one of lowest energy was annealed by the learned potential PET-MAD. The amorphous ones were 6 from NEP89. VASP, in r²SCAN+rVV10 without spin, then relaxed each glass's atoms at 0 K. Springs hindered gas molecules from forming while it was hot. The density is an input. So fast a quench leaves far more dangling bonds than a real film has, and the composition may really crystallise or unmix.", "cell": "Number 2 of 6. One cell's values scatter about the glass's.", "atoms_in_the_cell": {"N": 56, "Si": 46}, "structure": {"method": "A learned potential's quench, last relaxed in r²SCAN+rVV10 by our DFT code.", "cubic_cell_side_angstrom": 10.388, "positions_angstrom": {"N": [[3.73, 6.87, 7.58], [7.45, 0.84, 9.5], [6.52, 6.22, 5.13], [9.4, 6.88, 4.31], [9.99, 1.88, 7.14], [8.87, 2.77, 0.64], [10.27, 0.79, 9.63], [1.38, 6.07, 5.88], [4.14, 2.57, 2.99], [1.16, 2.22, 1.59], [1.76, 2.62, 9.14], [4.96, 6.17, 10.07], [1.47, 5.37, 8.52], [2.01, 3.4, 6.42], [3.0, 9.77, 3.2], [0.08, 9.43, 3.1], [4.64, 9.02, 9.19], [3.46, 8.1, 1.13], [3.84, 3.06, 0.46], [8.83, 6.82, 6.91], [9.09, 7.52, 1.68], [6.25, 7.63, 1.14], [7.47, 8.81, 5.13], [4.32, 9.19, 5.96], [8.35, 4.33, 2.91], [6.57, 2.24, 1.85], [9.13, 4.32, 8.63], [1.9, 0.56, 7.25], [1.3, 6.87, 2.64], [3.0, 5.28, 1.84], [1.43, 1.37, 4.46], [4.85, 1.45, 8.8], [6.25, 3.15, 4.48], [1.81, 8.98, 5.14], [5.76, 0.4, 4.01], [6.45, 5.4, 7.97], [7.82, 9.8, 2.49], [4.02, 1.73, 5.67], [8.33, 0.83, 5.09], [8.73, 9.62, 7.6], [0.13, 4.91, 0.88], [9.51, 4.39, 5.75], [9.72, 6.89, 9.49], [6.36, 7.96, 7.42], [7.46, 2.68, 7.02], [6.48, 3.2, 9.52], [5.59, 4.93, 2.36], [4.97, 0.09, 1.23], [2.77, 0.4, 0.2], [7.62, 5.18, 0.37], [3.93, 4.64, 4.89], [1.35, 4.2, 3.65], [4.01, 4.14, 8.32], [0.92, 8.14, 7.58], [3.97, 7.2, 3.82], [6.25, 0.3, 6.88]], "Si": [[2.3, 1.73, 5.98], [6.76, 3.64, 2.89], [3.0, 6.96, 2.33], [9.62, 7.94, 8.12], [1.11, 9.53, 6.57], [1.43, 10.1, 3.88], [0.78, 1.43, 8.35], [4.69, 8.38, 7.52], [3.38, 9.78, 1.54], [7.09, 6.5, 6.85], [4.83, 7.85, 0.11], [7.23, 9.28, 6.77], [2.38, 2.08, 0.33], [7.53, 8.11, 2.14], [9.21, 3.5, 4.23], [4.54, 3.0, 4.62], [7.47, 4.59, 9.11], [10.23, 7.68, 3.0], [8.91, 4.38, 1.26], [10.38, 5.34, 9.48], [6.57, 1.52, 8.12], [9.82, 8.29, 0.2], [2.3, 3.89, 8.1], [1.3, 5.2, 2.17], [4.41, 0.22, 9.88], [6.19, 5.92, 0.91], [9.94, 6.08, 5.73], [7.58, 2.4, 5.31], [5.05, 0.34, 5.64], [8.84, 10.09, 9.52], [2.12, 4.65, 5.18], [4.74, 3.03, 9.4], [9.43, 10.03, 1.78], [9.09, 3.37, 7.17], [0.8, 2.56, 3.33], [4.07, 3.95, 1.9], [4.75, 5.67, 8.44], [1.92, 6.7, 7.43], [7.4, 10.17, 4.09], [10.08, 1.56, 0.82], [7.33, 2.13, 0.28], [3.4, 8.68, 4.57], [9.5, 0.39, 6.32], [5.31, 1.22, 2.49], [7.66, 7.31, 4.3], [4.99, 5.89, 4.34]]}}, "density": {"method": "It's an input.", "g_per_cm3": 3.08}, "pressure": {"method": "The static pressure at that density, in r²SCAN+rVV10 by our DFT code.", "known_error": "It was within 1.5 GPa of VASP's in 19 films. It depends on the quench, and isn't a prediction of a deposited film's stress.", "gpa": -3.0}, "thermal_conductivity": {"method": "Calculated by the harmonic theory of Allen and Feldman, in r²SCAN+rVV10 without spin, by our plane-wave PAW DFT code. That relaxed the cell's atoms again at its volume, to 0.003 eV/Å, and found its force constants by perturbation theory, at 500 eV and the k-point (¼, ¼, ¼). They were interpolated to 4×4×4 wavevectors, with the long-ranged forces of the Born charges. A mode's diffusivity sums its couplings to the others by the heat flux, and we gave that sum's delta function a Gaussian's standard deviation of 1.8 meV, which is four spacings of the lower half of the modes. The modes have Bose–Einstein statistics, and the structure is frozen at every temperature. Anharmonicity, the long free paths of sound waves, any electrons' heat and a film's interfaces are left out.", "known_error": "It failed its check, and can read far too low. For 17 films of silicon nitride, silicon and carbon at room temperature, it gave a median 0.7 of the measured value, and 0.4 to 1.0 for eight in ten. It told them apart no better than one constant does. Hydrogenated silicon came out at a third of the measured value, and a bulk diamond-like carbon at under a tenth. Three carbon films read 0.8 to 1.5 at room temperature, and 0.4 to 0.9 at 100 K.", "cautions": ["Some of these results are doubtful; see the notes after them."], "at_300_k_w_per_m_k": 1.49, "along_x_y_and_z_at_300_k_w_per_m_k": [1.46, 1.58, 1.42], "by_temperature_w_per_m_k": {"100 K": 0.518, "150 K": 0.862, "200 K": 1.13, "250 K": 1.34, "300 K": 1.49, "400 K": 1.69, "500 K": 1.81, "600 K": 1.88}, "notes_on_the_results": {"cautions": ["In this cell, halving or doubling the Gaussian changes the value at 100 K by 21%."]}}, "dielectric_response": {"method": "Perturbation theory in r²SCAN+rVV10 by our DFT code, on a shifted 2×2×2 mesh, with the ions' part from the harmonic modes at Γ. One soft mode can dominate that part in a cell.", "known_error": "These weren't checked against measurements, and defect levels in a quenched cell's gap can inflate them. In 16 cells the electronic constant was a median 7% above that of a method in VASP, and the static one 11%.", "electronic_dielectric_constant": 4.83, "static_dielectric_constant": 10.3, "mean_born_charges_e": {"N": -2.59, "Si": 3.15}}, "run_times": ["r²SCAN+rVV10 relaxation, perturbation theory with a field and Allen–Feldman sums in our DFT code (102 atoms): 530 s on 16 vCPUs (AMD EPYC)."]}